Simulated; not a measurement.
{"subject": "Diffusion of one Ni adatom on Rh(111) under 3% of biaxial tension", "series": ["Adatoms on Rh(111) under 3% of biaxial tension, in which the adatom changes", "Ni adatoms on Rh(111), under strain, in which the biaxial strain changes"], "substrate": "The cell has Rh₆₄ and one adatom, in 11.01 × 11.01 Å at 60°, and is 22.1 Å high. It was cut from the fcc crystal (a = 3.780 Å in PBEsol), with close-packed rows along x, and its lowest 32 atoms are held. The clean slab was relaxed in each semilocal method, also from one random shake, which found nothing lower by over 0.02 eV. No other reconstruction was tried, whatever the real face does.", "method": {"PBEsol": "Plane-wave PAW in the DFT code, with a cutoff of 420 eV (the middle of a smooth one), 3 × 3 k-points centred on Γ, Gaussian smearing of 0.15 eV extrapolated to zero, and a dipole correction. Spin is collinear, with a free moment. Each site and saddle is converged to 0.03 eV/Å on DFT's own forces, and each saddle's DFT curvature along its path is negative or nearly zero, unless a doubt says otherwise. Forces had an SCF tolerance of 1e-6 eV an atom, which is looser than the default. Each energy had the default, and the program's search for lower electronic states. In a magnetic slab that search keeps the order of the slab's moments.", "r²SCAN+rVV10": "Converged in the same way at its own lattice constant (+0.2%), with a cutoff of 510 eV. Its points began at PBEsol's, and it had no search of its own for other sites or paths.", "RPBE": "Converged in the same way at its own lattice constant (+1.9%), with a cutoff of 420 eV. Its points began at PBEsol's, and it had no search of its own for other sites or paths.", "search": "The learned potential PET-OMat-S v1.0.0, corrected to this case's 10 PBEsol points, proposed the structures. From 6 unlike places it found 2 sites and traced 2 paths between sites, and 4 exchanges with one surface atom, of which DFT followed the lowest if it came within about 0.6 eV of the hops. Every energy here is DFT's, but which sites a saddle joins, and the stability of each point in other directions, rest on that corrected potential. An exchange that DFT didn't follow can still end far below the adatom's lowest site.", "left_out": "The energies have no zero-point or thermal part, and no spin–orbit coupling. The cell is neutral, and the surface has no defects but those named."}, "known_errors": ["No measurement on a strained, capped, alloyed or partly covered metal was compared. Against 87 measured barriers on flat faces, mostly of metals, r²SCAN+rVV10's median error is 26% (0.08 eV), more often too high than too low, which misses our mark of 20%. Between cases that share an adatom or a substrate and differ by over 0.1 eV, it has the right order in 169 of 186 pairs, with a mean error of 47% of the mean difference. The measurements have errors too, and those of different laboratories sometimes differ severalfold. On the 67 that all three have, the median errors are 25% in r²SCAN+rVV10, 26% in PBEsol and 19% in RPBE.", "Against 26 measured adsorption energies of metal atoms, nearly all on metals, r²SCAN+rVV10's median error is 26% (0.53 eV; always guessing the measured median gives 15%), and it binds too strongly in 21. That misses our mark of 10%.", "A harder search from other starts, begun on another potential, was made for 24 random cases of this sort. It changed none of 31 barriers by over 0.03 eV, and 2 more had a value in only one of the searches. Rearranged structures are only met by chance, and it met one over 0.1 eV below the usual search's lowest in 1 of those cases. In one its lowest site was 1.6 eV (20%) higher.", "In 15 random cases on flat metals, two more layers with a finer k-mesh and more vacuum changed barriers by a mean of 0.01 eV (2% of their mean size) and at most 0.03 eV, and adsorption energies by a mean of 0.04 eV (1% or less of their mean size) and at most 0.14 eV. In 1 case the larger cell gave no barrier. In one more the two cells' lowest sites were unlike structures, 2.8 eV apart.", "In 11 random cases on flat metals, a wider cell changed barriers by a mean of 0.01 eV (3% of their mean size) and at most 0.07 eV, and adsorption energies by a mean of 0.04 eV (1% of their mean size) and at most 0.11 eV. In one more the two cells' lowest sites were unlike structures, 1.1 eV apart."], "meanings": "An adsorption energy is from the clean slab and the free atom, and is negative where the atom binds. A barrier for hopping is the highest saddle on the lowest route that was found from the adatom's lowest site to a copy of it, less that site's energy. A structure counts as rearranged, and not as a site, if an atom of the slab has left its place, or if the adatom lies over 2 Å below where it would touch the slab from above (by covalent radii).", "doubts": ["Some of these results are doubtful; see the notes after them."], "energies_eV": {"barrier for hopping, in the easiest direction": {"PBEsol": 0.22, "r²SCAN+rVV10": 0.256, "RPBE": 0.188}, "adsorption energy": {"PBEsol": -4.415, "r²SCAN+rVV10": -3.86, "RPBE": -3.28}}, "agreement_between_methods": ["The barrier for hopping spans 0.068 eV among these 3 methods, or 31% of their mean size.", "The adsorption energy spans 1.135 eV among these 3 methods, or 29% of their mean size.", "They agree on the sign of each energy that more than one of them gives."], "rates_per_second": {"about": "At 25, 100, 250 and 400 °C, for crossing one copy of that saddle from the site that its barrier counts from, by transition-state theory with no tunnelling or recrossing. Every method takes PBEsol's prefactors, which treat the adatom alone, on a held slab, as a quantum harmonic oscillator. The prefactors haven't been checked against measurements, and an error of 0.1 eV in a barrier changes a rate 49-fold at 25 °C and 5.6-fold at 400 °C.", "hopping, in the easiest direction": {"prefactor": "3.5e12, 3.5e12, 3.5e12, 3.5e12 (from vibrations of 4.3, 4.3 and 5.9 THz at the site, and 4.9 and 6.3 THz across the saddle)", "PBEsol": "6.7e8, 3.7e9, 2.7e10, 7.9e10", "r²SCAN+rVV10": "1.7e8, 1.2e9, 1.2e10, 4.2e10", "RPBE": "2.3e9, 1.0e10, 5.4e10, 1.4e11", "fastest_over_slowest": "14, 8.3, 4.5, 3.2"}}, "routes_in_PBEsol": {"barrier for hopping, in the easiest direction": "Routes of this height span the whole plane. On the corrected potential one of them has 2 moves, of 1.6 and 1.6 Å, and advances by (-1.4, 2.4) Å."}, "sites_and_saddles_in_PBEsol": {"lowest site": {"place": "an hcp hollow (above an atom of the second layer)", "nearest_neighbours_A": "3 Rh at 2.33", "height_over_the_clean_slab's_outermost_atom_A": 1.54, "most_displaced_atom_of_the_slab": "Rh, by 0.19 Å", "adatom's_Bader_charge_e": 0.15, "adatom's_Hirshfeld_moment_muB": 0.56, "cell's_moment_muB": 0.95, "change_in_the_work_function_eV": -0.21, "atoms_around_the_adatom_A": "Ni 0.00 0.00 0.00; Rh -1.54 0.89 -1.52; Rh 1.54 0.89 -1.52; Rh 0.00 -1.77 -1.52; Rh -2.74 -1.58 -1.53; Rh 2.74 -1.58 -1.53; Rh 0.00 3.17 -1.53; Rh 0.00 0.00 -3.59"}, "saddle of the hop": {"energy_over_the_lowest_site_eV": 0.22, "place": "a bridge", "nearest_neighbours_A": "2 Rh at 2.29", "height_over_the_clean_slab's_outermost_atom_A": 1.71, "most_displaced_atom_of_the_slab": "Rh, by 0.16 Å", "adatom's_Bader_charge_e": 0.15, "adatom's_Hirshfeld_moment_muB": 0.53, "cell's_moment_muB": 0.83, "change_in_the_work_function_eV": -0.28, "adatom's_rough_share_of_the_motion_along_the_path": 0.95, "atoms_around_the_adatom_A": "Ni 0.00 0.00 0.00; Rh 0.71 1.36 -1.71; Rh -0.82 -1.30 -1.70; Rh 1.94 -1.12 -1.66; Rh -2.10 1.21 -1.66; Rh -0.75 0.43 -3.79; Rh 0.62 -3.56 -1.70; Rh 3.39 1.24 -1.70; Rh -3.53 -1.16 -1.70; Rh -0.76 3.64 -1.70"}, "other site 1": {"energy_over_the_lowest_site_eV": 0.112, "place": "an fcc hollow (above no atom of the second layer)", "nearest_neighbours_A": "3 Rh at 2.37", "height_over_the_clean_slab's_outermost_atom_A": 1.72, "most_displaced_atom_of_the_slab": "Rh, by 0.09 Å", "adatom's_Bader_charge_e": 0.15, "adatom's_Hirshfeld_moment_muB": 0.48, "cell's_moment_muB": 0.88, "change_in_the_work_function_eV": -0.29, "atoms_around_the_adatom_A": "Ni 0.00 0.00 0.00; Rh 1.45 -0.83 -1.69; Rh -1.45 -0.83 -1.69; Rh 0.00 1.67 -1.69; Rh 0.00 -3.18 -1.70; Rh 2.75 1.59 -1.70; Rh -2.75 1.59 -1.70; Rh 0.00 -1.58 -3.82; Rh 1.37 0.79 -3.82; Rh -1.37 0.79 -3.82"}}, "clean_surface": {"work_function_eV": {"PBEsol": 5.21, "r²SCAN+rVV10": 5.06, "RPBE": 4.87}, "top_layer's_d_band_centre_from_the_Fermi_level_eV": {"PBEsol": {"Rh": -1.69}}, "largest_Hirshfeld_moment_of_an_atom_muB": {"PBEsol": 0.0, "r²SCAN+rVV10": 0.75, "RPBE": 0.0}}, "free_atom": {"moment_muB": {"PBEsol": 2.0, "r²SCAN+rVV10": 2.0, "RPBE": 2.0}}, "notes_on_the_results": {"doubts": ["The clean slab is magnetic in r²SCAN+rVV10 (up to 0.75 μB on an atom), but not in PBEsol and RPBE. That magnetism may be an error of the functional, which its values then carry."]}, "run_times": ["r²SCAN+rVV10 relaxation of a bulk metal in the DFT code (1 atoms): 9 s on 8 vCPUs (AMD EPYC).", "r²SCAN+rVV10 relaxation of a clean slab (64 atoms): 1,009 s on 16 vCPUs (AMD EPYC).", "PBEsol relaxation of a bulk metal in the DFT code (1 atoms): 8 s on 8 vCPUs (AMD EPYC).", "PBEsol relaxation of a clean slab, 2 runs (64 atoms): 43 to 320 s each on 16 vCPUs (AMD EPYC).", "search for sites and paths on the learned potential PET-OMat-S v1.0.0 (65 atoms): 87 s on 8 vCPUs (Intel Xeon).", "PBEsol single points that steer the search in the DFT code, 2 runs (65 atoms): 14 to 23 s each on one H100.", "search for sites and paths on the learned potential PET-OMat-S v1.0.0, corrected to the DFT points so far, 2 runs (65 atoms): 87 to 100 s each on 8 vCPUs (AMD EPYC, Intel Xeon).", "PBEsol points that settle a minimum, and its search for lower states, in the DFT code, 2 runs (65 atoms): 30 to 42 s each on one H100.", "PBEsol points that settle a saddle, and its search for lower states, in the DFT code (65 atoms): 45 s on one H100.", "PBEsol single point of a clean slab, with the search for lower states, in the DFT code (64 atoms): 459 s on 16 vCPUs (Intel Xeon).", "PBEsol states of a free atom in the DFT code (1 atoms): 58 s on 8 vCPUs (AMD EPYC).", "PBEsol single points for the adatom's vibrations in the DFT code, 2 runs (65 atoms): 25 to 35 s each on one H100.", "r²SCAN+rVV10 single point of a clean slab, with the search for lower states, in the DFT code (64 atoms): 27 s on one H100.", "r²SCAN+rVV10 states of a free atom in the DFT code (1 atoms): 150 s on 8 vCPUs (AMD EPYC).", "r²SCAN+rVV10 points that settle a minimum, and its search for lower states, in the DFT code, 2 runs (65 atoms): 40 to 56 s each on one H100.", "r²SCAN+rVV10 points that settle a saddle, and its search for lower states, in the DFT code (65 atoms): 81 s on one H100.", "RPBE relaxation of a bulk metal in the DFT code (1 atoms): 8 s on 8 vCPUs (AMD EPYC).", "RPBE relaxation of a clean slab, 2 runs (64 atoms): 197 to 664 s each on 16 vCPUs (AMD EPYC, Intel Xeon).", "RPBE single point of a clean slab, with the search for lower states, in the DFT code (64 atoms): 1,403 s on 16 vCPUs (Intel Xeon).", "RPBE states of a free atom in the DFT code (1 atoms): 18 s on 8 vCPUs (AMD EPYC).", "RPBE points that settle a minimum, and its search for lower states, in the DFT code, 2 runs (65 atoms): 31 to 34 s each on one H100.", "RPBE points that settle a saddle, and its search for lower states, in the DFT code (65 atoms): 33 s on one H100."]}